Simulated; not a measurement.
{"formula": "CaAu4Zn", "space_group": "Cmcm", "property": "Bader charges", "method": {"name": "r²SCAN, with Bader's analysis of the density", "program": "our DFT code", "known_error": "In our tests on over 100 crystals, our DFT code's and VASP's mean charges of an element differed by 0.01 e in the median, and by about 0.3 e at most, in perchlorates, where our DFT code's match a calculation with all the electrons."}, "notes": ["Sites are numbered by element in the order of the structure's list, and are given only where an element's atoms differ by 0.05 e or more.", "A Bader charge is not an oxidation state: in a salt it's usually smaller, and in an alloy it also counts how the atoms share the space.", "Our own script averages the atoms' charges, and gives any maximum of the density on a bond between two like atoms of a non-metal or metalloid to those atoms.", "Electrons between the atoms, as in an electride, count as an atom's unless the density has a maximum there.", "The values leave out spin–orbit coupling."], "values": {"mean_charges_e": {"Ca": 1.47, "Au": -0.5, "Zn": 0.52}, "charges_of_unlike_sites_e": {"Au1": -0.37, "Au2": -0.35, "Au3": -0.63}, "mean_basin_volumes_Å3": {"Ca": 13.0, "Au": 22.6, "Zn": 12.7}}, "structure": {"cell": {"a": 4.179, "b": 16.586, "c": 6.694}, "sites": [["Ca", "4c", 0, 0.3888, 0.25], ["Au", "4a", 0, 0, 0], ["Au", "4c", 0, 0.57, 0.25], ["Au", "8f", 0, 0.1705, 0.0419], ["Zn", "4c", 0, 0.7321, 0.25]], "relaxed_in": "r²SCAN", "starting_structure": "a calculated one from the Alexandria database"}, "ground_state": {"method": "r²SCAN", "program": "our DFT code", "energy_above_hull_meV_per_atom": 73, "magnetic_order": "none"}, "run_times": {"this_property": ["Our DFT code, r²SCAN single point with Bader charges (12 atoms, 360 k-points): 47 s on 4 vCPUs (AMD EPYC)."]}}